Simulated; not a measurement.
{"formula": "CsRbKSb", "space_group": "P-3m1", "property": "band gap", "method": {"name": "HSE06, without phonons or spin–orbit coupling, but for the values that name the coupling", "program": "dft", "known_error": "In our tests on 27 semiconductors to which it gave under 1 eV, HSE06 missed the measured gap by 0.2 eV on average."}, "notes": ["The change that spin–orbit coupling makes to the gap is from HSE06 made self-consistent with it.", "In our tests on 16 gaps under 4 eV, HSE06 with the coupling was 0.2 eV narrower than measured on average, and it can be 1 eV narrower in an ionic crystal."], "caution": "The crystal's structure or ground state is in some doubt; see the notes after the results.", "structure": {"cell": {"a": 6.154, "c": 11.565}, "sites": [["Cs", "2d", "1/3", "2/3", 0.0863], ["Rb", "2d", "1/3", "2/3", 0.4174], ["K", "2c", 0, 0, 0.2638], ["Sb", "2d", "1/3", "2/3", 0.7416]], "relaxed_in": "r²SCAN+rVV10", "starting_structure": "a calculated one from the Open Quantum Materials Database"}, "values": {"band_gap_eV": 0.83, "gap_type": "indirect", "valence_top_at": "M", "conduction_bottom_at": "Γ", "least_direct_gap_eV": 0.94, "least_direct_gap_at": "Γ", "band_gap_with_spin_orbit_eV": 0.77, "gap_type_with_spin_orbit": "direct, or nearly so", "least_direct_gap_with_spin_orbit_eV": 0.77}, "ground_state": {"method": "r²SCAN+rVV10", "program": "dft", "energy_above_hull_meV_per_atom": 23, "band_gap_eV": 0.58, "band_gap_with_spin_orbit_eV": 0.55, "magnetic_order": "none"}, "notes_on_the_results": {"notes": ["The remaining notes are on the crystal's structure and ground state.", "Another structure of this formula, one from Alexandria in space group F-43m, lies 21 meV per atom below the crystal."]}, "run_times": {"this_property": ["HSE06 single point with band energies, 2 runs (8 atoms): 13 s (18 k-points, bands at 1 k-point) and 51 s (75 k-points, bands at 5 k-points) on 16 vCPUs (Intel Xeon).", "HSE06+SOC single point with band energies (8 atoms, 18 k-points, bands at 1 k-point): 88 s on 16 vCPUs (Intel Xeon).", "Together these used 41 vCPU-minutes."]}}